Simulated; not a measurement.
{"formula": "NaAl11O17", "space_group": "P6_3/mmc", "property": "the elastic constants, and the bulk, shear and Young's moduli", "method": {"name": "small strains, starting from the crystal as relaxed in PBE+D3", "program": "our DFT code", "run_in": "PBE+D3", "as_run": ["Our DFT code strained the relaxed crystal, in PBE+D3."], "in_general": "The cell is strained slightly along each independent direction, its atoms are relaxed, and the elastic constants are read from the stresses, in the ground state's own method and magnetic order. The moduli are Hill's means for a dense polycrystal at 0 K. They say how a perfect crystal gives at first, and nothing of when it yields or breaks. Our DFT code, VASP or ABINIT gives the forces and stresses, and our own scripts fit the constants to them. Outside our DFT code they also relax the atoms, and they correct VASP's stress for its cutoff.", "caveats": ["Real β-alumina has extra Na and O, disordered in its conducting planes. This is the ideal NaAl₁₁O₁₇."]}, "notes": ["Our DFT code strained the relaxed crystal, in PBE+D3."], "structure": {"cell": {"a": 5.62, "c": 22.636}, "sites": [["Na", "2c", "1/3", "2/3", 0.25], ["Al", "2a", 0, 0, 0], ["Al", "4f", "1/3", "2/3", 0.5248], ["Al", "4f", "1/3", "2/3", 0.6755], ["Al", "12k", 0.1674, 0.3348, 0.107], ["O", "2d", "1/3", "2/3", 0.75], ["O", "4e", 0, 0, 0.1422], ["O", "4f", "1/3", "2/3", 0.0554], ["O", "12k", 0.1572, 0.3144, 0.5499], ["O", "12k", 0.4963, 0.9926, 0.1464]], "relaxed_in": "PBE+D3", "starting_structure": "a calculated one from the Materials Project"}, "values": {"bulk_modulus_in_GPa": 154, "shear_modulus_in_GPa": 68, "Young's_modulus_in_GPa": 179}, "notes_on_the_results": {"notes": ["Elastic constants in GPa (atoms relaxed under strains of about 1%, x along a and y in the plane of a and b): C₁₁ = 322, C₁₂ = 126, C₁₃ = 65.5, C₃₃ = 255, C₄₄ = 36.8.", "A polycrystal, by Hill's mean: bulk modulus 154 GPa, shear modulus 68.4 GPa, Young's modulus 179 GPa, Poisson's ratio 0.31."]}, "run_times": {"this_calculation": ["Our DFT code, PBE+D3 relaxation in a fixed cell for the elastic constants, 5 runs (58 atoms, 50 k-points): from 8 s (1 step) to 39 s (8 steps) on 16 vCPUs, summing to 2.1 min."]}}